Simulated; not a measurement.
{"formula": "V4SiTe8", "space_group": "F-43m", "property": "relaxed structure and formation energy", "method": {"name": "r²SCAN+rVV10", "program": "dft", "known_error": "On compounds with a large volume per atom in our tests, it missed measured formation enthalpies by 0.06 eV per atom and volumes by 1.7% on average. Its competing phases and elements may have used any of our builds. Put on one zero, their energies agreed within 0.13 meV per atom in nine of ten, but about one magnetic run in fifty ended in another state."}, "notes": ["A learned potential took the relaxation's first steps, and DFT finished it. No distortion of lower symmetry was looked for, except any that an order of spins or orbitals brings, so the crystal may be unstable against one.", "The values with spin–orbit coupling rest on a further run, with no atom moved and the spins started along c. All the others leave it out.", "The hull is built from a list of measured and predicted phases of these elements, in the same method. Most of those were relaxed by a learned potential and then loosely by DFT, which in a few left the potential's cell as it was.", "In our tests the cohesive energies of 22 transition metals missed by 0.4 eV per atom on average, and a compound carries its elements' errors in proportion.", "The states at the Fermi level are averaged over about 0.1 eV.", "A label such as Te1 counts that element's sites, in the structure's order.", "The formation energy is relative to bcc V, diamond Si and trigonal Te.", "Our list of phases has no other structure of this formula, so none was compared.", "r²SCAN+rVV10 can give a metal moments that are too large, or that the real one lacks, and can choose the wrong order."], "structure": {"cell": {"a": 11.057}, "sites": [["V", "16e", 0.3916, 0.3916, 0.3916], ["Si", "4a", 0, 0, 0], ["Te", "16e", 0.1356, 0.1356, 0.1356], ["Te", "16e", 0.6307, 0.6307, 0.6307]], "relaxed_in": "r²SCAN+rVV10", "before_relaxation": {"source": "a calculated one, made by putting other elements into a structure from the Materials Project or the Crystallography Open Database and relaxing it with the learned potential PET-OMat", "space_group": "F-43m", "cell": {"a": 10.988}, "sites": [["V", "16e", 0.3972, 0.3972, 0.3972], ["Si", "4a", 0, 0, 0], ["Te", "16e", 0.1391, 0.1391, 0.1391], ["Te", "16e", 0.6332, 0.6332, 0.6332]]}}, "values": {"formation_energy_eV_per_atom": -0.437, "energy_above_hull_meV_per_atom": 71, "cohesive_energy_eV_per_atom": 3.87, "band_gap_eV": 0.0, "states_at_fermi_level_per_eV_per_atom": 0.91, "unenhanced_sommerfeld_coefficient_mJ_per_K2_per_mol_of_atoms": 2.16, "density_g_per_cm3": 6.16, "volume_Å3_per_atom": 26.0, "magnetic_order": "ferromagnetic", "kind_of_order_is_decided_in_this_method": true, "net_moment_μB_per_formula_unit": 7.74, "formation_energy_with_spin_orbit_eV_per_atom": -0.431, "band_gap_with_spin_orbit_eV": 0.0, "states_at_fermi_level_with_spin_orbit_per_eV_per_atom": 0.8, "dimensions_of_bonding": 3, "is_polar": false, "nearest_neighbours_Å": {"Si–Te": 2.6, "V–Te": 2.67}, "neighbours": {"V": "6 Te (3 at 2.67 and 3 at 2.86 Å) [VTe₆ octahedron, angles 77 to 100°]", "Si": "4 Te at 2.60 Å [SiTe₄ tetrahedron]", "Te1": "1 Si at 2.60 Å and 3 V at 2.86 Å", "Te2": "3 V at 2.67 Å"}, "shortest_distances_of_other_pairs_Å": {"V–V": 3.39}, "lowest_mixture_of_other_formulas": [{"formula": "VTe2", "space_group": "Pa-3", "share_of_atoms": 0.854, "formation_energy_eV_per_atom": -0.547, "structure_is_by_analogy": true}, {"formula": "Si2Te3", "space_group": "P1", "share_of_atoms": 0.077, "formation_energy_eV_per_atom": -0.097, "structure_is_from": "our own calculations"}, {"formula": "VSi2", "space_group": "P6_222", "share_of_atoms": 0.069, "formation_energy_eV_per_atom": -0.493, "structure_is_from": "the Materials Project"}], "energy_above_that_mixture_meV_per_atom": 71}, "notes_on_the_results": {"notes": ["Through its 6 Te, V shares edges with 6 V, and corners with 3 Si. Through its 4 Te, Si shares corners with 12 V."]}, "run_times": {"relaxation_and_ground_state": ["r²SCAN+rVV10 single point, 11 runs (13 atoms): from 13 s (5×5×5 k-mesh, light settings) to 28 s (4×4×4 k-mesh, spin-polarised, light settings) on 4 vCPUs (AMD EPYC), summing to 4.0 min.", "r²SCAN+rVV10 single point, 10 runs (spin-polarised): from 12 s (13 atoms, 4×4×4 k-mesh, light settings) to 2.1 min (26 atoms, 256 k-points) on 16 vCPUs, summing to 5.4 min.", "r²SCAN+rVV10 relaxation, 4 runs (spin-polarised, 6 steps): from 24 s (13 atoms, 5×5×5 k-mesh) to 58 s (26 atoms, 64 k-points) on 16 vCPUs (AMD EPYC), summing to 3.0 min.", "r²SCAN+rVV10 single point with band energies, 2 runs (13 atoms, 8×8×8 k-mesh, spin-polarised): 32 s (bands at 30 k-points) and 38 s (bands at 47 k-points) on 16 vCPUs (AMD EPYC).", "r²SCAN+rVV10 single point with density of states (13 atoms, 4×4×4 k-mesh, 8×8×8 k-mesh for the density of states, spin-polarised): 19 s on 16 vCPUs (AMD EPYC).", "r²SCAN+rVV10+SOC single point with density of states (13 atoms, 4×4×4 k-mesh, 8×8×8 k-mesh for the density of states): 10 min on 16 vCPUs (AMD EPYC).", "Together these used 5.6 vCPU-hours."]}}